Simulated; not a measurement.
{"material": "amorphous Hf₅₇Sr₄₃ oxide", "nominal_atomic_percent": {"Hf": 22.18, "O": 61.09, "Sr": 16.73}, "how_its_cells_were_made": "The learned potential PET-MAD-S 1.6 cooled 6 melts of about 99 atoms (starting temperature 4300 to 4500 K) at 95 to 99 K/ps, with its pressure corrected to DFT's, to 45% of their starting temperature, and then to 300 K in a few ps. VASP, in r²SCAN+rVV10 without spin, then relaxed each glass's atoms and volume at 0 K. Springs kept the hot anions from pairing. So fast a quench leaves more disorder than a real glass has, and the composition may really crystallise or unmix.", "cell": "Number 5 of 6. One cell's values scatter about the glass's.", "atoms_in_the_cell": {"Hf": 22, "O": 60, "Sr": 16}, "structure": {"method": "A learned potential's quench, last relaxed in r²SCAN+rVV10 by our DFT code.", "cubic_cell_side_angstrom": 11.349, "positions_angstrom": {"Hf": [[2.25, 10.53, 9.78], [0.26, 1.7, 9.17], [7.99, 1.84, 8.63], [7.23, 7.91, 6.75], [1.29, 4.46, 7.08], [3.82, 10.68, 1.52], [4.18, 1.7, 7.82], [6.89, 1.86, 5.88], [2.0, 9.4, 3.67], [4.43, 4.57, 5.27], [7.71, 8.97, 0.96], [3.66, 4.16, 1.67], [6.55, 0.08, 2.83], [1.08, 4.82, 11.18], [3.76, 4.78, 9.16], [3.59, 7.46, 6.95], [10.07, 4.17, 1.94], [1.65, 10.45, 6.6], [6.55, 3.64, 2.82], [5.0, 7.26, 3.46], [1.34, 7.42, 9.19], [6.6, 4.73, 8.34]], "O": [[7.74, 6.31, 7.88], [3.4, 6.81, 9.0], [5.98, 5.31, 4.07], [6.71, 8.25, 10.74], [7.53, 3.43, 7.09], [4.58, 11.21, 3.44], [6.3, 7.4, 1.98], [5.28, 8.44, 7.42], [2.38, 4.06, 5.34], [9.75, 1.12, 9.36], [8.95, 7.51, 1.42], [1.38, 11.07, 4.66], [3.76, 8.76, 2.76], [10.48, 5.02, 3.62], [6.84, 1.79, 1.91], [1.5, 4.1, 1.77], [8.17, 10.33, 2.58], [2.41, 9.07, 8.11], [7.19, 0.85, 10.11], [4.81, 5.35, 7.16], [5.88, 10.46, 1.15], [0.63, 8.06, 3.53], [8.68, 1.23, 6.7], [10.87, 5.13, 6.47], [5.56, 4.14, 1.07], [3.93, 0.5, 9.39], [8.77, 7.96, 5.49], [4.94, 2.68, 5.93], [11.13, 9.83, 6.67], [0.43, 2.99, 10.64], [3.54, 1.32, 1.3], [3.37, 0.42, 6.46], [2.84, 8.99, 5.58], [3.6, 9.72, 11.07], [6.91, 0.15, 4.82], [6.12, 0.93, 7.6], [5.19, 3.2, 8.91], [7.83, 9.56, 7.56], [6.14, 8.1, 4.88], [8.13, 4.59, 2.05], [1.81, 10.45, 1.97], [10.47, 5.18, 0.24], [3.66, 5.98, 2.27], [7.64, 2.92, 4.35], [1.36, 0.31, 8.18], [1.78, 6.51, 6.98], [4.41, 3.38, 3.4], [10.81, 7.36, 8.58], [3.17, 4.28, 11.01], [9.18, 9.87, 11.3], [2.81, 3.28, 8.02], [5.54, 5.55, 9.88], [1.49, 6.81, 11.18], [0.02, 2.9, 7.59], [0.8, 9.14, 10.13], [10.25, 2.25, 2.05], [0.99, 0.4, 10.68], [1.26, 5.15, 9.12], [7.97, 3.75, 9.59], [3.72, 6.51, 5.03]], "Sr": [[9.82, 3.26, 5.51], [7.43, 5.84, 0.08], [3.07, 1.58, 4.39], [5.09, 10.24, 5.72], [8.28, 6.68, 3.55], [9.1, 10.44, 5.41], [1.47, 5.77, 3.71], [9.94, 9.69, 8.96], [8.93, 0.82, 0.49], [1.1, 1.5, 1.33], [5.35, 1.99, 11.09], [5.99, 10.12, 9.34], [4.39, 7.41, 0.01], [9.93, 5.16, 8.78], [11.01, 7.48, 6.07], [11.17, 8.45, 0.95]]}}, "density": {"method": "The volume that VASP's r²SCAN+rVV10 gave after the learned potential's quench.", "known_error": "It was 4% from the measured density (root mean square) in 45 oxide glasses and dense films.", "g_per_cm3": 7.14}, "thermal_conductivity": {"method": "Calculated by the harmonic theory of Allen and Feldman, in r²SCAN+rVV10 without spin, by our plane-wave PAW DFT code. That relaxed the cell's atoms again at its volume, to 0.003 eV/Å, and found its force constants by perturbation theory, at 500 eV and Γ. They were interpolated to 4×4×4 wavevectors, with the long-ranged forces of the Born charges. A mode's diffusivity sums its couplings to the others by the heat flux, and we gave that sum's delta function a Gaussian's standard deviation of 0.96 meV, which is four spacings of the lower half of the modes. The modes have Bose–Einstein statistics, and the structure is frozen at every temperature. Anharmonicity, the long free paths of sound waves, any electrons' heat and a film's interfaces are left out.", "known_error": "It usually reads low, and it failed its check on films. For about 55 bulk oxide glasses at room temperature, it gave a median 0.8 of the measured value, and 0.65 to 1.1 for eight in ten. About a quarter of those were measured as diffusivities, which we multiplied by our own heat capacities. For 19 oxide and nitride films the median was 0.8 too, but that range was 0.5 to 1.6, and it predicted the changes between one laboratory's films no better than assuming none. In–Zn and In–Ga–Zn oxides read 0.45 to 0.75, and no oxide of Hf or Zr could be checked. Other temperatures are nearly unchecked, and the cold values can be much lower still, as Si₃N₄'s was at 100 K.", "at_300_k_w_per_m_k": 0.65, "along_x_y_and_z_at_300_k_w_per_m_k": [0.606, 0.67, 0.674], "by_temperature_w_per_m_k": {"100 K": 0.366, "150 K": 0.476, "200 K": 0.556, "250 K": 0.611, "300 K": 0.65, "400 K": 0.697, "500 K": 0.723, "600 K": 0.738}}, "dielectric_response": {"method": "Perturbation theory in r²SCAN+rVV10 by our DFT code, on a shifted 2×2×2 mesh, with the ions' part from the harmonic modes at Γ. One soft mode can dominate that part in a cell.", "known_error": "These weren't themselves checked against measurements. In 356 oxide cells both constants were a median 2% above those of a method in VASP, whose static constant erred by about 25% against measured oxides. That one was 1.6 to 1.8 times too high for five of nine films with much La or Zr, and only 0.4 to 0.6 of the four highest measured constants, those of Nb₂O₅, SrTa₂O₆, LaLuO₃ and a bismuth borate.", "electronic_dielectric_constant": 3.67, "static_dielectric_constant": 14.4, "mean_born_charges_e": {"Hf": 4.53, "O": -2.34, "Sr": 2.54}}, "run_times": ["r²SCAN+rVV10 relaxation, perturbation theory with a field and Allen–Feldman sums in our DFT code (98 atoms): 896 s on 16 vCPUs (AMD EPYC)."]}